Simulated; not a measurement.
{"formula": "NdNi2As2", "space_group": "P4/nmm", "property": "electric field gradients and quadrupole couplings", "method": {"name": "r²SCAN", "program": "our DFT code", "known_error": "In our tests on 74 crystals, 83 quadrupole couplings of various elements lay typically 10% from the measured ones, and within 25% four times in five, though small ones can be far off."}, "notes": ["The gradients are for atoms at rest. Vzz is the tensor's principal value of largest size. A coupling is the size of eQVzz/h, for the isotope's tabulated quadrupole moment Q (Stone, IAEA, INDC(NDS)-0833, 2021). A site's number counts its element's sites in the structure's order.", "In our tests on five metals of lanthanides with 4f in the core, each relaxed in both codes, our DFT code's and VASP's gradients at atoms other than the lanthanide and Pt differed by up to a quarter, and small ones and their asymmetries by more.", "Any hyperfine field from the 4f moments of Nd is left out.", "The remaining notes are on the crystal's structure and ground state.", "Nd is calculated as trivalent, with its 4f electrons held in the core, so their moment and levels are left out. Its PAW file is pslibrary's, regenerated with an added f projector that was set by agreement with VASP."], "caution": "Some of these results are doubtful; see the notes after them.", "values": {"sites": {"Nd": {"Vzz_1e21_V_per_m2": null}, "Ni1": {"Vzz_1e21_V_per_m2": 0.33, "asymmetry": 0.0, "isotope": "61Ni", "quadrupole_coupling_size_MHz": 1.3, "highest_NQR_line_MHz": 0.648}, "Ni2": {"Vzz_1e21_V_per_m2": null}, "As1": {"Vzz_1e21_V_per_m2": -11.0, "asymmetry": 0.0, "Vzz_axis": "along c", "isotope": "75As", "quadrupole_coupling_size_MHz": 82.8, "highest_NQR_line_MHz": 41.4}, "As2": {"Vzz_1e21_V_per_m2": 1.06, "asymmetry": 0.0, "Vzz_axis": "along c (towards a neighbouring Ni)", "isotope": "75As", "quadrupole_coupling_size_MHz": 8.0, "highest_NQR_line_MHz": 4.0}}}, "structure": {"origin_choice": 2, "cell": {"a": 4.199, "c": 9.373}, "sites": [["Nd", "2c", 0.25, 0.25, 0.2475], ["Ni", "2a", 0.75, 0.25, 0], ["Ni", "2c", 0.25, 0.25, 0.617], ["As", "2b", 0.75, 0.25, 0.5], ["As", "2c", 0.25, 0.25, 0.8717]], "relaxed_in": "r²SCAN", "starting_structure": "a measured one from the Crystallography Open Database"}, "ground_state": {"method": "r²SCAN", "program": "our DFT code", "energy_above_hull_meV_per_atom": 0, "magnetic_order_without_4f_moments": "none"}, "notes_on_the_results": {"notes": ["In 10²¹ V/m², Vzz comes out as −0.05 (asymmetry 0.00) at Nd. That isn't given as a value, since the 4f electrons are frozen as a round shell, which leaves out their own gradient.", "In 10²¹ V/m², Vzz comes out as −0.17 (asymmetry 0.00) at Ni2. That isn't given as a value, since it changes much with the k-points.", "By Löwdin's projections, As1's p orbital along the axis of Vzz holds 1.35 electrons, and the two across it 1.16 each on average; As2's p orbital along the axis of Vzz holds 1.30 electrons, and the two across it 1.31 each on average. These counts move charge from anions to cations, so they compare only between sites with like neighbours, and to about 0.03 electron. In our tests an imbalance of under 0.2 electron followed the gradient poorly.", "The gradient at Ni1 is less sure than the known error says. In our repeats of gradients over 0.3 × 10²¹ V/m² that passed our other checks, our DFT code's and VASP's sizes differed by over a quarter at 17 of 48 sites of Ni and 12 of 44 of Ir, against 4% of all others.", "At Ni1, a coarser mesh of k-points may change the gradient by up to a quarter, or by 0.04 × 10²¹ V/m² where it is small.", "The remaining notes are on the crystal's structure and ground state.", "Learned potentials relaxed some other structures of this formula and put them higher, and DFT didn't calculate them, so one may still be lower."]}, "run_times": {"this_property": ["Our DFT code, r²SCAN single point with electric field gradients (10 atoms, 2,352 k-points): 24 s on 16 vCPUs (AMD EPYC).", "Our DFT code, r²SCAN single point with electric field gradients (10 atoms, 1,152 k-points): 52 s on 4 vCPUs (AMD EPYC).", "Our DFT code, r²SCAN single point (10 atoms, 576 k-points): 58 s on 4 vCPUs (AMD EPYC).", "Together these used 14 vCPU-minutes."]}}